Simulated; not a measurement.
{"formula": "DyCuCd", "space_group": "P-62m", "property": "shifts of the vibrations at Γ with pressure", "method": {"name": "harmonic modes at Γ, from force constants by perturbation theory in r²SCAN, in cells with 2% less and more volume, with the shape and atoms relaxed", "program": "Our DFT code, with our own scripts for the modes and their slopes", "known_error": "In our only test on a metal, Sb, the slope was nearly twice the measured one, while in 14 insulators without moments, half of 62 measured slopes, all under 10 cm⁻¹ per GPa, were met within 0.4."}, "notes": ["A Grüneisen parameter is −d ln ν/d ln V, and a slope is that times the frequency over the bulk modulus, both at zero pressure and 0 K.", "In our tests, two codes' Grüneisen parameters differed by up to 0.15 for lines above 170 cm⁻¹, and mostly by up to 0.4 for those from 90 to 150, and none under 90 was compared. For a line near 90 cm⁻¹ that pressure softens fast, they were −5.9 and −4.4.", "In our tests on 20 non-magnetic metals in r²SCAN, 1.5 times the k-points along each axis changed the highest line's Grüneisen parameter by 3% or less in 18, and by 10 and 14% in the other two.", "The k-points can move a metal's low modes far: in our tests a denser mesh raised one by half in one metal, and made a large imaginary one real in another.", "Our tests of these vibrations against measurement had no crystal with a partly filled 4f shell in the core.", "The remaining notes are on the crystal's structure and ground state.", "Dy is calculated as trivalent, with its 4f electrons held in the core, so their moment and levels are left out. Its PAW file is pslibrary's, regenerated with an added f projector that was set by agreement with VASP."], "caution": "Some of these results are doubtful; see the notes after them.", "structure": {"cell": {"a": 7.391, "c": 3.89}, "sites": [["Dy", "3f", 0.412, 0, 0], ["Cu", "1a", 0, 0, 0], ["Cu", "2d", "1/3", "2/3", 0.5], ["Cd", "3g", 0.75, 0, 0.5]], "relaxed_in": "r²SCAN", "starting_structure": "a calculated one from the Materials Project"}, "values": {"highest_mode_slope_cm-1_per_GPa": 4.7, "highest_mode_gruneisen_parameter": 2.07, "least_gruneisen_parameter_of_modes_from_50_cm-1": 1.3, "modes": [{"frequency_cm-1": 76, "symmetry": "E′", "allowed_in": "Raman and infrared", "gruneisen_parameter": 1.4, "slope_cm-1_per_GPa": 1.4, "kinetic_energy_and_motion": "Dy 82%"}, {"frequency_cm-1": 80, "symmetry": "A2′", "allowed_in": "neither Raman nor infrared", "gruneisen_parameter": 1.7, "slope_cm-1_per_GPa": 1.7, "kinetic_energy_and_motion": "Cd 57%, Dy 43%"}, {"frequency_cm-1": 82, "symmetry": "A1′", "allowed_in": "Raman", "gruneisen_parameter": 1.7, "slope_cm-1_per_GPa": 1.8, "kinetic_energy_and_motion": "Dy 78%, Cd 22%"}, {"frequency_cm-1": 83, "symmetry": "E″", "allowed_in": "Raman", "gruneisen_parameter": 1.6, "slope_cm-1_per_GPa": 1.7, "kinetic_energy_and_motion": "Dy 98%"}, {"frequency_cm-1": 92, "symmetry": "E′", "allowed_in": "Raman and infrared", "gruneisen_parameter": 1.3, "slope_cm-1_per_GPa": 1.5, "kinetic_energy_and_motion": "Cd 71%, Cu 27%"}, {"frequency_cm-1": 98, "symmetry": "A2″", "allowed_in": "infrared", "gruneisen_parameter": 1.4, "slope_cm-1_per_GPa": 1.7, "kinetic_energy_and_motion": "Cd 45%, Cu 34%, Dy 21%"}, {"frequency_cm-1": 104, "symmetry": "E″", "allowed_in": "Raman", "gruneisen_parameter": 1.9, "slope_cm-1_per_GPa": 2.5, "kinetic_energy_and_motion": "Cd 98%"}, {"frequency_cm-1": 115, "symmetry": "A2′", "allowed_in": "neither Raman nor infrared", "gruneisen_parameter": 2.0, "slope_cm-1_per_GPa": 2.9, "kinetic_energy_and_motion": "Dy 57%, Cd 43%"}, {"frequency_cm-1": 122, "symmetry": "A1″", "allowed_in": "neither Raman nor infrared", "gruneisen_parameter": 1.9, "slope_cm-1_per_GPa": 2.9, "kinetic_energy_and_motion": "Cu 100%"}, {"frequency_cm-1": 123, "symmetry": "E′", "allowed_in": "Raman and infrared", "gruneisen_parameter": 1.8, "slope_cm-1_per_GPa": 2.8, "kinetic_energy_and_motion": "Dy 55%, Cd 39%"}, {"frequency_cm-1": 133, "symmetry": "A2″", "allowed_in": "infrared", "gruneisen_parameter": 2.2, "slope_cm-1_per_GPa": 3.7, "kinetic_energy_and_motion": "Cu 68%, Dy 31%"}, {"frequency_cm-1": 141, "symmetry": "E′", "allowed_in": "Raman and infrared", "gruneisen_parameter": 2.0, "slope_cm-1_per_GPa": 3.5, "kinetic_energy_and_motion": "Cu 91%"}, {"frequency_cm-1": 142, "symmetry": "A1′", "allowed_in": "Raman", "gruneisen_parameter": 1.9, "slope_cm-1_per_GPa": 3.3, "kinetic_energy_and_motion": "Cd 78%, Dy 22%"}, {"frequency_cm-1": 144, "symmetry": "E′", "allowed_in": "Raman and infrared", "gruneisen_parameter": 2.1, "slope_cm-1_per_GPa": 3.8, "kinetic_energy_and_motion": "Cu 79%"}, {"frequency_cm-1": 155, "symmetry": "E′", "allowed_in": "Raman and infrared", "gruneisen_parameter": 2.1, "slope_cm-1_per_GPa": 4.1, "kinetic_energy_and_motion": "Cu 67%, Cd 32%"}, {"frequency_cm-1": 183, "symmetry": "A2″", "allowed_in": "infrared", "gruneisen_parameter": 2.07, "slope_cm-1_per_GPa": 4.7, "kinetic_energy_and_motion": "Cu 79%, Cd 21%"}], "bulk_modulus_GPa": 80, "percent_change_of_axes_for_1_percent_of_volume": {"a": 0.31, "c": 0.38}}, "ground_state": {"method": "r²SCAN", "program": "our DFT code", "energy_above_hull_meV_per_atom": 3, "magnetic_order_without_4f_moments": "none"}, "notes_on_the_results": {"notes": ["If it's really a metal, free electrons largely hide the infrared lines.", "A separate calculation of its harmonic spectrum, by frozen waves, found no imaginary mode at its own wavevectors.", "The remaining notes are on the crystal's structure and ground state.", "In r²SCAN the crystal came out without moments, but a metal with much Dy can have a lower state with weak 5d moments, as the element has. Its formation energy, and any height above the hull, would then be slightly too high."]}, "run_times": {"this_property": ["Our DFT code, r²SCAN relaxation in a fixed cell, 7 runs (9 atoms, 637 k-points): from 19 s (1 step) to 33 s (3 steps) on 16 vCPUs (Intel Xeon), summing to 3.1 min.", "Our DFT code, r²SCAN DFPT Γ-point phonons with their ground state, 3 runs (9 atoms, 637 k-points): 28 to 46 min each on 16 vCPUs (Intel Xeon), summing to 1.8 h.", "Together these used 30 vCPU-hours."]}}